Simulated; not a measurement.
{"formula": "Sr2FeScO5", "space_group": "Cmc2_1", "property": "piezoelectric response", "method": {"name": "r²SCAN+U (U = 2.5 eV on Fe), from the Berry phases and stresses of strained cells, the Born charges and the vibrations at Γ, at 0 K, with those charges from Berry phases, and with the electronic permittivity in HSE06, in its magnetic order and averaged over that order's domains", "program": "dft", "known_error": "In our tests of r²SCAN on three crystals like wurtzite, d₃₃ was 2 to 20% from the measured one, and a soft crystal's coefficients, or those whose electrons' and atoms' parts largely cancel, can be much further off; none of those tests was on a magnet."}, "notes": ["The coefficients are the independent ones of one structural domain, in Voigt's notation, with x along a and y in the plane of a and b. e is for a held strain, and d for a free crystal. Both change sign in the inverted crystal.", "The remaining notes are on the crystal's structure and ground state.", "In our tests on oxides, the gap in r²SCAN with a U missed measured ones by 0.5 eV on average, and was about as often too wide as too narrow.", "r²SCAN+U can choose the wrong magnetic order, or give one to a crystal that really has none."], "caution": "Some of these results are doubtful; see the notes after them.", "values": {"largest_longitudinal_e_C_per_m2": 0.55, "largest_longitudinal_d_pC_per_N": 5.6, "largest_shear_d_pC_per_N": 10.3, "size_of_hydrostatic_d_pC_per_N": 0.5, "largest_longitudinal_g_mV_m_per_N": 38.4, "largest_thickness_coupling_k2_percent": 1.2, "largest_shear_thickness_coupling_k2_percent": 3.6, "largest_clamped_film_e31f_C_per_m2": 0.88, "largest_harvesting_figure_GPa": 5.6, "e_C_per_m2": {"e15": 0.42, "e24": -0.3, "e31": 0.15, "e32": -0.66, "e33": 0.5}, "d_pC_per_N": {"d15": 7.5, "d24": -4.7, "d31": 1.5, "d32": -6.5, "d33": 5.5}, "elastic_constants_GPa": {"C11": 249, "C12": 85.2, "C13": 62.6, "C22": 178, "C23": 68.5, "C33": 155, "C44": 64.5, "C55": 56.3, "C66": 73.4}}, "structure": {"cell": {"a": 3.279, "b": 13.932, "c": 10.551}, "sites": [["Sr", "4a", 0, 0.1182, 0], ["Sr", "4a", 0, 0.135, 0.4235], ["Fe", "4a", 0, 0.4924, 0.2361], ["Sc", "4a", 0, 0.2176, 0.7027], ["O", "4a", 0, 0.0567, 0.6726], ["O", "4a", 0, 0.2853, 0.0714], ["O", "4a", 0, 0.2986, 0.3311], ["O", "4a", 0, 0.3712, 0.7008], ["O", "4a", 0, 0.4991, 0.9124]], "relaxed_in": "r²SCAN+U (U = 2.5 eV on Fe)", "starting_structure": "a calculated one from the Alexandria database"}, "ground_state": {"method": "r²SCAN+U", "program": "dft", "energy_above_hull_meV_per_atom": 49, "magnetic_order": "antiferromagnetic"}, "notes_on_the_results": {"notes": ["Those differ slightly, which adds to the error of any difference between the runs, and can by itself fail a check.", "Perturbation theory here doesn't take r²SCAN with spin, so the electronic permittivity, on which k² and g rest in part, is HSE06's. The field's k-mesh was a little too coarse. So HSE06's response is corrected by half of the change that PBEsol+U shows from that mesh to a converged one, since HSE06's electronic permittivity changed by about that share in our tests. Uncorrected, the mean electronic permittivity is 3.92. In our tests HSE06's electronic permittivity was 5% below the measured one in MnO, and 7 to 25% below PBEsol+U's in four oxides.", "The longitudinal e is largest in size along (x, y, z) = (0.57, 0.00, 0.82), at +0.55 C/m². Of that, +0.01 comes from the electrons with the atoms held, and +0.54 from the atoms' shifts, to which the vibration at 235 cm⁻¹ (80% O and 12% Sc, by kinetic energy) gives +0.31.", "A plate's most nearly longitudinal thickness vibration has a coupling k² of up to 1.2%, with the plate's normal along (x, y, z) = (0.28, 0.00, 0.96). Along it, the static permittivity with the cell held is 15.9, and the stiffness against stretching is 158 GPa. A shear thickness vibration's k² is up to 3.6%, with the normal along (x, y, z) = (0.00, 0.52, 0.85). Its motion is along (x, y, z) = (0.00, 0.80, −0.60), with an e of 0.51 C/m² in size and a stiffness at zero field of 51.2 GPa. The static permittivity along that normal is 15.4.", "In a film that its substrate holds in the plane, the transverse coefficient e₃₁,f, which is the charge on its faces for a stretch in the plane, is up to 0.88 C/m² in size, with the film's normal along c. With that normal, e₃₁,f is −0.88 C/m² for a stretch along (x, y, z) = (0.00, 1.00, 0.00), against −0.05 for one across that. Of the −0.88, +0.25 comes from the electrons with the atoms held, and −1.13 from the atoms' shifts. The harvesting figure e₃₁,f²/ε is up to 5.6 GPa, with the normal along c, where the film's relative permittivity is 15.7.", "In size, the largest longitudinal d is 5.6 pC/N, along (x, y, z) = (0.36, 0.00, 0.93). The largest voltage coefficient g of a plate with electrodes on its faces, which is d over the free crystal's permittivity, both along its normal, is 38.4 mV m/N, along c. The largest shear coefficient of any cut is 10.3 pC/N in size, with the field along (x, y, z) = (0.00, 0.53, 0.85), and the shear in a plane that contains the field. The hydrostatic coefficient, which is the polarisation that an equal pressure on all sides gives, is 0.5 pC/N in size. For a field along the polar axis, in whichever sense gives the larger result, the least of the three principal strain coefficients is −5.5 pC/N.", "For comparison, the crystal was relaxed again and calculated wholly in PBEsol, with a U of 3.5 eV on Fe. Its volume there is 2.1% smaller. Its gap on the k-mesh is then 2.51 eV. That gives a largest longitudinal e of 0.56 C/m² and d of 5.8 pC/N. That relaxation, and any run in PBEsol with phonons or Berry phases, count in this record's times, but not in its values.", "The remaining notes are on the crystal's structure and ground state.", "The crystal's relaxation moved far from the starting structure."]}, "run_times": {"this_property": ["r²SCAN+U finite-difference Γ-point phonons with their ground state (36 atoms, 24 k-points, spin-polarised): 24 min on 16 vCPUs (Intel Xeon).", "r²SCAN+U single point with Berry-phase polarisation, 64 runs (36 atoms, 48 k-points, spin-polarised): 29 s to 3.2 min each on 16 vCPUs (Intel Xeon), summing to 92 min.", "HSE06 single point (36 atoms, 6 k-points, spin-polarised): 2.3 min on 16 vCPUs (Intel Xeon).", "HSE06 DFPT permittivity and Born charges with their ground state (36 atoms, 6 k-points, spin-polarised): 21 min on 32 vCPUs (Intel Xeon).", "PBEsol+U single point (36 atoms, 24 k-points, spin-polarised): 42 s on 4 vCPUs (AMD EPYC).", "PBEsol+U single point, 2 runs (36 atoms, 90 k-points, spin-polarised): 35 to 51 s each on 16 vCPUs.", "PBEsol+U single point with band energies, 4 runs (36 atoms, 90 k-points, spin-polarised): from 25 s (bands at 5 k-points) to 3.8 min (bands at 78 k-points) on 16 vCPUs, summing to 6.5 min.", "PBEsol+U DFPT permittivity and Born charges with their ground state (36 atoms, 6 k-points, spin-polarised): 3.5 min on 16 vCPUs (Intel Xeon).", "PBEsol+U DFPT permittivity and Born charges with their ground state (36 atoms, 32 k-points, further k-points of its own for the field's response, spin-polarised): 2.1 min on 16 vCPUs (Intel Xeon).", "PBEsol+U relaxation (36 atoms, 24 k-points, spin-polarised, 6 steps): 28 s on 16 vCPUs (AMD EPYC).", "PBEsol+U DFPT Γ-point phonons, permittivity and Born charges with their ground state (36 atoms, 32 k-points, further k-points of its own for the field's response, spin-polarised): 8.1 min on 16 vCPUs (Intel Xeon).", "PBEsol+U single point with Berry-phase polarisation, 9 runs (36 atoms, 48 k-points, spin-polarised): 22 to 43 s each on 16 vCPUs (Intel Xeon), summing to 5.0 min.", "Together these used 50 vCPU-hours."]}}